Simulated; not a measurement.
{"formula": "Pd2ZrIn", "space_group": "Fm-3m", "property": "relaxed structure and ground state", "method": {"name": "optB86b-vdW", "program": "VASP 6.6.1", "in_general": "The crystal is relaxed with density functional theory in VASP, a plane-wave PAW code, using optB86b-vdW, a nonlocal van der Waals functional, with spin. DFT starts from a learned potential's guess (PET-MAD or PET-OMat) where that lies near the starting structure, and from the starting structure too where the guess goes far. A few collinear magnetic orders are tried wherever a moment survives, and the relaxation keeps the starting symmetry unless such an order lowers it. All this is at 0 K, for perfectly ordered crystals, without zero-point energy, spin–orbit coupling or a Hubbard U. VASP gives the energies, forces and stresses, and our own optimiser moves the atoms and the cell, with the stress corrected for the finite cutoff."}, "structure": {"cell": {"a": 6.574}, "sites": [["Pd", "8c", 0.25, 0.25, 0.25], ["Zr", "4a", 0, 0, 0], ["In", "4b", 0.5, 0.5, 0.5]], "relaxed_in": "optB86b-vdW", "starting_structure": "a calculated one from the Materials Cloud three-dimensional crystals database, as copied in the data set Massive Atomic Diversity", "before_relaxation": {"space_group": "Fm-3m", "cell": {"a": 6.531}, "sites": [["Pd", "8c", 0.25, 0.25, 0.25], ["Zr", "4a", 0, 0, 0], ["In", "4b", 0.5, 0.5, 0.5]]}}, "values": {"volume_Å3_per_atom": 17.76, "density_g_per_cm3": 9.79, "formation_energy_eV_per_atom": -0.718, "band_gap_eV": 0.0, "magnetic_order": "none"}, "notes_on_the_results": {"notes": ["Relaxed Pd₂ZrIn: space group Fm-3m, 4 atoms in the primitive cell, 17.76 Å³ per atom, 9.79 g/cm³", "Neighbours: Pd has 4 Zr at 2.85 Å, 4 In at 2.85 Å and 6 Pd at 3.29 Å. Zr has 8 Pd at 2.85 Å and 6 In at 3.29 Å. In has 8 Pd at 2.85 Å and 6 Zr at 3.29 Å.", "Formation energy: −0.718 eV per atom, from fcc Pd (space group Fm-3m, ferromagnetic in optB86b-vdW, unlike the real metal), hcp Zr (space group P6_3/mmc) and tetragonal In (space group I4/mmm).", "Magnetism: no moments. No lower state came from starting with parallel spins.", "Band gap (optB86b-vdW): none, so it is a metal. The density of states at the Fermi level, averaged over about 0.1 eV, is 0.70 per eV per atom."]}, "run_times": {"this_calculation": ["VASP, optB86b-vdW single point, 3 runs (4 atoms, light settings): from 30 s (7×7×7 k-mesh) to 48 s (7×7×7 k-mesh, spin-polarised) on 16 vCPUs, summing to 1.8 min.", "The learned potential PET-OMat, finite-difference Hessian to precondition DFT's relaxation, 2 runs (4 atoms): 9 to 10 s each on 4 vCPUs (Intel Xeon).", "VASP, optB86b-vdW relaxation, 2 runs (4 atoms): 40 s (7×7×7 k-mesh, 2 steps) and 2.8 min (12×12×12 k-mesh, 3 steps) on 16 vCPUs (AMD EPYC).", "VASP, optB86b-vdW single point with band energies (4 atoms, 9×9×9 k-mesh, bands at 72 k-points): 53 s on 16 vCPUs (Intel Xeon).", "Together these used 1.7 vCPU-hours."]}}